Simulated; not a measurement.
{"formula": "Ra2UHfO6", "space_group": "Fm-3m", "property": "relaxed structure and formation energy", "method": {"name": "r²SCAN+U (U = 1 eV on uranium)", "program": "dft", "known_error": "On oxides and halides of Ce and uranium in our tests, it missed measured formation enthalpies by 0.04 eV per atom on average."}, "notes": ["DFT took every step of the relaxation. No distortion of lower symmetry was looked for, except any that an order of spins or orbitals brings, so the crystal may be unstable against one.", "The values with spin–orbit coupling rest on a further run, with no atom moved and the spins started along c. All the others leave it out.", "The hull is built from a list of measured and predicted phases of these elements, in the same method. Most of those were relaxed by a learned potential and then loosely by DFT, which in a few left the potential's cell as it was.", "The energies of the metals with a U, and of O₂, F₂ and Cl₂, each have a shift that is fitted to measured formation enthalpies.", "Our list of phases has no other structure of this formula, so none was compared.", "Nearly all the compounds of Ra from which the hull is built are copies of like elements' compounds, so a missing competing phase is likelier than usual.", "The moments on uranium are the spins alone, without the orbital moment, which opposes the spin and is usually as large or larger. The real moments on uranium, and their order, may be quite different, or they may vanish.", "Radium and uranium have no stable isotopes, so this crystal is radioactive.", "Its gap is called direct or indirect in the zone of the magnetic cell, which is twice as large as the crystal's primitive cell and folds its bands.", "The formation energy isn't corrected for spin–orbit coupling.", "In our tests on UO₂, CeO₂ and CeF₃, the gap in r²SCAN+U was about 1 to 3 eV too narrow (against the measured gaps in Chen and Kaltsoyannis, J. Phys. Chem. C 126, 11426, 2022; Lukens et al., Chemical Science, 2023; and Itoh et al., Journal of Luminescence, 2009).", "With spin–orbit coupling a gap in r²SCAN+U is usually too narrow, so it needn't be nearer the real one than the gap without.", "r²SCAN+U can choose the wrong magnetic order, or give one to a crystal that really has none."], "caution": "Some of these results are doubtful; see the notes after them.", "structure": {"cell": {"a": 8.71}, "sites": [["Ra", "8c", 0.25, 0.25, 0.25], ["U", "4a", 0, 0, 0], ["Hf", "4b", 0.5, 0.5, 0.5], ["O", "24e", 0.2591, 0, 0]], "relaxed_in": "r²SCAN+U (U = 1 eV on uranium)", "before_relaxation": {"source": "a guess, made by putting other elements into another crystal's structure, with its cell estimated from like compounds, by learned potentials and a fit to DFT's volumes", "space_group": "Fm-3m", "cell": {"a": 8.668}, "sites": [["Ra", "8c", 0.25, 0.25, 0.25], ["U", "4a", 0, 0, 0], ["Hf", "4b", 0.5, 0.5, 0.5], ["O", "24e", 0.2576, 0, 0]]}}, "values": {"formation_energy_eV_per_atom": -3.516, "energy_above_hull_meV_per_atom": 2, "band_gap_eV": 1.76, "gap_is_direct": true, "least_direct_gap_eV": 1.76, "density_g_per_cm3": 9.7, "volume_Å3_per_atom": 16.52, "magnetic_order": "antiferromagnetic", "kind_of_order_is_decided_in_this_method": true, "net_moment_μB_per_formula_unit": 0.0, "band_gap_with_spin_orbit_eV": 1.54, "dimensions_of_bonding": 3, "is_polar": false, "nearest_neighbours_Å": {"Hf–O": 2.1, "U–O": 2.26, "Ra–O": 3.08}, "neighbours": {"Ra": "12 O at 3.08 Å [RaO₁₂ cuboctahedron]", "U": "6 O at 2.26 Å [UO₆ octahedron]", "Hf": "6 O at 2.10 Å [HfO₆ octahedron]", "O": "1 Hf at 2.10 Å, 1 U at 2.26 Å and 4 Ra at 3.08 Å"}, "shortest_distances_of_other_pairs_Å": {"Ra–U": 3.77, "Ra–Hf": 3.77}, "lowest_mixture_of_other_formulas": [{"formula": "RaHfO3", "space_group": "Pm-3m", "share_of_atoms": 0.5, "formation_energy_eV_per_atom": -3.657, "structure_is_by_analogy": true}, {"formula": "RaUO3", "space_group": "Pnma", "share_of_atoms": 0.5, "formation_energy_eV_per_atom": -3.38, "structure_is_by_analogy": true}], "energy_above_that_mixture_meV_per_atom": 2}, "notes_on_the_results": {"notes": ["The lowest orders that were compared lie within 1 meV per magnetic atom of each other, so in this method the crystal would order only below about 10 K, if at all, unless other pairs of spins couple more strongly.", "Through its 12 O, Ra shares faces with 6 Ra, 4 U and 4 Hf, and corners with 12 Ra. Through its 6 O, U shares faces with 8 Ra, and corners with 6 Hf. Through its 6 O, Hf shares faces with 8 Ra, and corners with 6 U.", "The formation energy is relative to bcc Ra, uranium's fitted energy, hcp Hf and O₂'s fitted energy.", "The relaxed crystal is itself among the listed phases, one built by analogy with a form of Ba₂UHfO₆.", "An order of the f orbitals strains the crystal by up to 0.5% and shifts atoms by up to 0.01 Å, which is averaged out in the structure that is given.", "Occupations of the f shells' natural orbitals, out of 1 for each spin, with U = 1 eV on uranium: U, majority 0.99 × 2, 0.14 × 2, 0.09, 0.05 × 2 and minority 0.10 × 3, 0.05 × 2, 0.04, 0.00. These 5f orbitals are found without spin–orbit coupling, which would mix them, so the real states are combinations of them.", "The electrons with a U may settle in several states, and this is the lowest that a search found in this cell. The orbitals with a U have less symmetry than the starting structure, and the atoms were free to follow."]}, "run_times": {"relaxation_and_ground_state": ["r²SCAN+U single point, 14 runs: from 10 s (10 atoms, 4×4×4 k-mesh, light settings) to 1.8 min (10 atoms, 4×4×4 k-mesh, spin-polarised) on 4 vCPUs (Intel Xeon), summing to 12 min.", "r²SCAN+U single point (20 atoms, 108 k-points, spin-polarised): 22 s on 16 vCPUs (Intel Xeon).", "r²SCAN+U search for the lowest filling of the orbitals, 3 runs (16 k-points, spin-polarised, light settings): from 21 s to 1.9 min (both of those: 10 atoms) on 4 vCPUs (Intel Xeon), summing to 2.8 min.", "r²SCAN+U relaxation, 3 runs (10 atoms, 4×4×4 k-mesh, spin-polarised): from 94 s (4 steps) to 8.9 min (8 steps) on 4 vCPUs (Intel Xeon), summing to 14 min.", "r²SCAN+U relaxation (10 atoms, 6×6×6 k-mesh, spin-polarised, 2 steps): 39 s on 16 vCPUs (Intel Xeon).", "r²SCAN+U single point with band energies, 2 runs (20 atoms, 108 k-points, spin-polarised): 30 s (bands at 3 k-points) and 56 s (bands at 40 k-points) on 16 vCPUs (Intel Xeon).", "r²SCAN+U single point with band energies (20 atoms, 25 k-points, bands at 8 k-points, spin-polarised): 75 s on 4 vCPUs (Intel Xeon).", "r²SCAN+U+SOC single point with band energies, 2 runs (20 atoms, 25 k-points): 3.8 min (bands at 8 k-points) and 22 min (with a search for the band edges over many further k-points) on 16 vCPUs (Intel Xeon).", "Together these used 9.5 vCPU-hours."]}}